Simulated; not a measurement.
{"formula": "Bi4CoFe3O8(AsO4)4", "space_group": "P-1", "property": "orbital make-up of the electronic states", "method": {"name": "r²SCAN+U (U = 2.3 eV on Co and 2.5 eV on Fe), with Löwdin's projections of the states", "program": "our DFT code", "known_error": "In our tests on eleven compounds of Cr to Ni, VASP's U, which acts on other orbitals than our DFT code's, gave the d states 1 to 9 points more of the valence edge, in one made the lowest empty state another band's, and moved the d states' centre up by up to 0.4 eV and the anion's p down by up to 0.6 in the five where those were compared, while another choice of orbitals often changes a share by 10 to 60% of itself."}, "notes": ["Our DFT code projects the states on free atoms' orbitals, made orthogonal by Löwdin's method, and our own script averages over energy, so counts and shares are approximate.", "A shell's centre is the mean energy of the middle 80% of its filled states, over all its element's atoms, and its marks are the means around their 10% and 90% points. Its count includes its share of the bonds, so a formally empty shell has one too.", "What a shell has below the lowest energy that is counted, as in the 2s bands of N, O and F, is left out, so its count can be short.", "Energies are from the Fermi level, and states are counted down to −12 eV, or −17 for Bi 6s and As 4s. A shell may have gaps between its marks, so its centre is a mean and needn't be a level. Weight in a distant band can pull a mark far out, and the centre too.", "The U lowers the filled states of the shell that it acts on and raises the empty ones, so these figures depend on its size.", "Densities of states are of both spins, and are converged to about 5%, except beside narrow peaks and in dips. Those at the Fermi level are averaged over about 0.1 eV, so beside a steep edge they take in its tail.", "The rest of the states lies in shells that aren't named, such as most elements' outer s, or in no orbital, as between the atoms. Most metals' empty p shells aren't projected on, so their neighbours' counts and shares take in part of that weight.", "These states are calculated without spin–orbit coupling, which would split Bi 6p.", "The remaining notes are on the crystal's structure and ground state.", "r²SCAN+U can choose the wrong magnetic order, or give one to a crystal that really has none."], "caution": "The crystal's structure or ground state is in some doubt; see the notes after the results.", "values": {"filled_shells": {"Bi 6s": {"electrons_per_atom": 1.6, "centre_eV": -8.54, "lower_mark_eV": -10.6, "upper_mark_eV": -1.2}, "Bi 6p": {"electrons_per_atom": 1.2, "centre_eV": -4.22, "lower_mark_eV": -6.8, "upper_mark_eV": -1.9}, "Co 3d": {"electrons_per_atom": 6.9, "centre_eV": -4.4, "lower_mark_eV": -6.8, "upper_mark_eV": -1.5}, "Fe 3d": {"electrons_per_atom": 5.6, "centre_eV": -6.22, "lower_mark_eV": -7.6, "upper_mark_eV": -2.3}, "As 4s": {"electrons_per_atom": 0.5, "centre_eV": -9.54, "lower_mark_eV": -10.5, "upper_mark_eV": -6.3}, "As 4p": {"electrons_per_atom": 1.2, "centre_eV": -5.7, "lower_mark_eV": -7.3, "upper_mark_eV": -3.1}, "O 2p": {"electrons_per_atom": 5.0, "centre_eV": -3.23, "lower_mark_eV": -7.0, "upper_mark_eV": -1.2}}, "states_at_the_fermi_level_per_eV_per_atom": 0.13, "mean_states_per_eV_per_atom_in_ranges_from_the_fermi_level": {"−1.5 to 0 eV": 0.42, "−0.3 to 0 eV": 0.15, "0 to 0.3 eV": 0.12, "0 to 1.5 eV": 0.11}, "shares_at_the_fermi_level_percent": {"O 2p": 64, "Bi 6s": 21, "Fe 3d": 5, "Bi 6p": 5, "Co 3d": 1, "As 4p": 1, "the rest": 4}, "states_at_the_fermi_level_per_eV_per_atom_of_its_element": {"Bi 6s": 0.24, "Bi 6p": 0.052, "Co 3d": 0.054, "Fe 3d": 0.08, "As 4s": 0.004, "As 4p": 0.006, "O 2p": 0.12}}, "structure": {"cell": {"a": 7.508, "b": 7.825, "c": 8.941, "alpha": 107.85, "beta": 94.51, "gamma": 108.81}, "sites": [["Bi", "2i", 0.1823, 0.0023, 0.3817], ["Bi", "2i", 0.3245, 0.4921, 0.6215], ["Co", "1a", 0, 0, 0], ["Fe", "1e", 0.5, 0.5, 0], ["Fe", "2i", 0.2409, 0.7415, 0.987], ["As", "2i", 0.1954, 0.5054, 0.2378], ["As", "2i", 0.3098, 0.013, 0.7765], ["O", "2i", 0.0303, 0.3, 0.1061], ["O", "2i", 0.0883, 0.2056, 0.5505], ["O", "2i", 0.0929, 0.0269, 0.805], ["O", "2i", 0.1639, 0.5459, 0.4269], ["O", "2i", 0.1724, 0.6854, 0.181], ["O", "2i", 0.2155, -0.0016, 0.0845], ["O", "2i", 0.2686, 0.497, 0.8718], ["O", "2i", 0.3241, 0.8082, 0.7966], ["O", "2i", 0.3641, 1.0169, 0.6009], ["O", "2i", 0.4113, 0.4933, 0.2048], ["O", "2i", 0.4182, 0.3115, 0.4356], ["O", "2i", 0.4755, 0.2075, 0.9233]], "relaxed_in": "r²SCAN+U (U = 2.3 eV on Co and 2.5 eV on Fe)", "starting_structure": "a calculated one from the Alexandria database"}, "ground_state": {"method": "r²SCAN+U", "program": "our DFT code", "energy_above_hull_meV_per_atom": 133, "magnetic_order": "antiferromagnetic", "kind_of_order_is_decided_in_this_method": false}, "notes_on_the_results": {"notes": ["Within 1.5 eV of the Fermi level the density of states, per eV and atom and averaged over about 0.1 eV, is highest (0.95) at −1.20 eV. Within 1.5 eV of the Fermi level it is lowest (0.000) at the upper end of that range.", "The remaining notes are on the crystal's structure and ground state.", "The magnetic order is undecided, since the lowest states are too close to rank with confidence.", "Against the structure on which the magnetic orders were first compared, the lowest one's relaxation shifts atoms by up to 0.13 Å.", "The electrons with a U may settle in several states, and this is the lowest that a search found in this cell.", "The crystal comes out as a metal with its U, which suits insulators: a U favours moments, and an order of charges or orbitals that would open a gap can be missed."]}, "run_times": {"this_property": ["Our DFT code, r²SCAN+U single point with density of states (72 atoms, 75 k-points, 360-point k-mesh for the density of states, spin-polarised): 21 min on 32 vCPUs (AMD EPYC)."]}}